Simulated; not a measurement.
{"formula": "K2Np3SnS8", "space_group": "R3m", "property": "relaxed structure and formation energy", "method": {"name": "r²SCAN+rVV10", "program": "dft", "known_error": "On compounds of Pa to Cm in our tests, with or without rVV10, it missed over 50 measured formation enthalpies by 0.07 to 0.08 eV per atom and 147 volumes by 2.2% on average."}, "notes": ["A learned potential took the relaxation's first steps, and DFT finished it. No distortion of lower symmetry was looked for, except any that an order of spins or orbitals brings, so the crystal may be unstable against one.", "The values with spin–orbit coupling rest on a further run, with no atom moved and the spins started along c. All the others leave it out. With Pa to Cm we haven't tested the coupling's effect on the formation energy against measurement, and it can differ much between functionals and between programs.", "The hull is built from a list of measured and predicted phases of these elements, in the same method. Most of those were relaxed by a learned potential and then loosely by DFT, which in a few left the potential's cell as it was.", "In our tests the cohesive energies of Th to Cm missed by up to 1 eV per atom.", "A label such as K1 counts that element's sites, in the structure's order.", "The formation energy is relative to bcc K, α-Np, grey Sn and orthorhombic S₈.", "Our list of phases has no other structure of this formula, so none was compared.", "A partly filled 5f shell has several states in r²SCAN, and a calculation can end in one that is up to 0.1 eV per atom above the lowest, with another gap and another ranking of the magnetic orders.", "The moments on neptunium are the spins alone, without the orbital moment, which opposes the spin and is usually as large or larger. The real moments on neptunium, and their order, may be quite different, or they may vanish.", "Neptunium has no stable isotope, so this crystal is radioactive.", "r²SCAN+rVV10 can choose the wrong magnetic order, or give one to a crystal that really has none."], "values": {"formation_energy_eV_per_atom": -1.522, "energy_above_hull_meV_per_atom": 134, "cohesive_energy_eV_per_atom": 4.71, "band_gap_eV": 1.02, "gap_is_direct": false, "least_direct_gap_eV": 1.04, "density_g_per_cm3": 4.51, "volume_Å3_per_atom": 30.59, "magnetic_order": "antiferromagnetic", "kind_of_order_is_decided_in_this_method": true, "net_moment_μB_per_formula_unit": 0.0, "formation_energy_with_spin_orbit_eV_per_atom": -1.52, "band_gap_with_spin_orbit_eV": 0.92, "dimensions_of_bonding": 3, "is_polar": true, "nearest_neighbours_Å": {"Np–S": 2.62, "Sn–S": 2.62, "K–S": 3.02}, "neighbours": {"K1": "4 S (3 at 3.02 and 1 at 3.07 Å) [KS₄, with angles of 93 and 123°]", "K2": "6 S (3 at 3.18 and 3 at 3.26 Å)", "Np": "6 S at 2.62 to 2.76 Å [NpS₆ octahedron, angles 83 to 98°]", "Sn": "3 S at 2.62 Å [SnS₃ trigonal pyramid]", "S1": "3 Np at 2.73 Å and 1 K at 3.07 Å", "S2": "3 Np at 2.72 Å", "S3": "1 Sn at 2.62 Å, 2 Np at 2.76 Å and 1 K at 3.26 Å", "S4": "2 Np at 2.62 Å (99° apart) and 2 K at 3.02 and 3.18 Å"}, "shortest_distances_of_other_pairs_Å": {"Np–Np": 3.98}, "lowest_mixture_of_other_formulas": [{"formula": "Np3S5", "space_group": "Pnma", "share_of_atoms": 0.457, "formation_energy_eV_per_atom": -2.07, "structure_is_from": "the Materials Project"}, {"formula": "K2NpS3", "space_group": "C2/m", "share_of_atoms": 0.257, "formation_energy_eV_per_atom": -1.769, "structure_is_from": "Alexandria"}, {"formula": "K2Sn2S5", "space_group": "C2/c", "share_of_atoms": 0.257, "formation_energy_eV_per_atom": -0.933, "structure_is_from": "the Materials Project"}, {"formula": "SnS", "space_group": "Pnma", "share_of_atoms": 0.029, "formation_energy_eV_per_atom": -0.522, "structure_is_from": "the Materials Project"}], "energy_above_that_mixture_meV_per_atom": 134}, "structure": {"cell": {"a": 8.062, "c": 22.828}, "sites": [["K", "3a", 0, 0, 0], ["K", "3a", 0, 0, 0.3644], ["Np", "9b", 0.1644, 0.8356, 0.1994], ["Sn", "3a", 0, 0, 0.7533], ["S", "3a", 0, 0, 0.1346], ["S", "3a", 0, 0, 0.5916], ["S", "9b", 0.1626, 0.8374, 0.4671], ["S", "9b", 0.1812, 0.8188, 0.9276]], "relaxed_in": "r²SCAN+rVV10", "before_relaxation": {"source": "a calculated one from the Alexandria database", "space_group": "R3m", "cell": {"a": 8.078, "c": 23.067}, "sites": [["K", "3a", 0, 0, 0], ["K", "3a", 0, 0, 0.3648], ["Np", "9b", 0.1644, 0.8356, 0.1996], ["Sn", "3a", 0, 0, 0.755], ["S", "3a", 0, 0, 0.1368], ["S", "3a", 0, 0, 0.5904], ["S", "9b", 0.1619, 0.8381, 0.4691], ["S", "9b", 0.1828, 0.8172, 0.9269]]}}, "notes_on_the_results": {"notes": ["Through its 6 S, Np shares edges with 4 Np, and corners with 2 Sn. Through its 3 S, Sn shares corners with 6 Np. That count leaves out K.", "Its gap is called direct or indirect in the zone of the magnetic cell, which is twice as large as the crystal's primitive cell and folds its bands. r²SCAN puts the filled 5f levels of neptunium too high and the empty ones too low, so the real gap may be much wider than r²SCAN's."]}, "run_times": {"relaxation_and_ground_state": ["The learned potential PET-OMat, first guess at the structure, which DFT may not use (14 atoms): 7 s on 4 vCPUs (AMD EPYC).", "r²SCAN+rVV10 single point, 2 runs (14 atoms): 87 s (4×4×4 k-mesh, light settings) and 15 min (25 k-points, spin-polarised) on 4 vCPUs (Intel Xeon).", "r²SCAN+rVV10 single point, 11 runs (spin-polarised): from 3.5 min (14 atoms, 4×4×4 k-mesh, light settings) to 31 min (28 atoms, 64 k-points) on 16 vCPUs (Intel Xeon), summing to 1.8 h.", "r²SCAN+rVV10 relaxation (14 atoms, 4×4×4 k-mesh, spin-polarised, 7 steps): 8.6 min on 16 vCPUs (Intel Xeon).", "r²SCAN+rVV10 single point with band energies, 3 runs (28 atoms, spin-polarised): from 8.3 min (15 k-points, bands at 10 k-points) to 27 min (64 k-points, bands at 25 k-points) on 16 vCPUs, summing to 60 min.", "r²SCAN+rVV10+SOC single point with band energies (28 atoms, 15 k-points, bands at 10 k-points): 27 min on 16 vCPUs (Intel Xeon).", "Together these used 56 vCPU-hours."]}}